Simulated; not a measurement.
{"title": "Selective deposition: RuO₄ [ruthenium tetroxide] on a layer of the inhibitor EtOH [ethanol] on bare Ru(0001)", "layer": {"each_molecule_binds_by": "EtOH → C₂H₅O* + ½ H₂", "molecules_in_the_full_cell": 9, "molecules_per_nm2": 5.7, "note": "The layer is taken as given here, whether or not it would form and last at a process's temperature."}, "notation": "A star marks what is bound to the surface, and an inhibitor's group is written as its formula in square brackets.", "series": [{"series": "Selective deposition: RuO₄ [ruthenium tetroxide] on a layer of EtOH [ethanol] on each surface", "what_changes": "the surface"}, {"series": "Selective deposition: each precursor on a layer of EtOH [ethanol] on bare Ru(0001)", "what_changes": "the precursor"}, {"series": "Selective deposition: RuO₄ [ruthenium tetroxide] on a layer of each inhibitor on bare Ru(0001)", "what_changes": "the inhibitor"}], "method": {"slab": "The slab was cut from the bulk crystal, with 4 atomic layers. The lowest 2 are held at the bulk's places. Its pattern was then repeated in a wider cell. Learned potentials proposed the layer's packing. For this record DFT relaxed all but the 50 held atoms of the slab's 172 (Ru₁₀₀C₁₈H₄₅O₉), in a periodic cell of 13.49 by 13.49 Å at 120° (1.57 nm²) that is 25 Å high. Those atoms and that height are the full layer's.", "dft": "Plane-wave PAW DFT, with a cutoff of 540 eV (around which the plane waves fade out), a 2×2 mesh of k-points shifted from Γ by 0.5 and 0.5 of a step, Gaussian smearing of 0.2 eV and a dipole correction. Each gas is one molecule in a box, at the same cutoff. Structures were converged on r²SCAN+rVV10's own forces, to 0.05 eV/Å, or at worst 0.1, unless a doubt says otherwise, by our optimiser, in which a learned potential only chooses the next point. Each energy is then a single point with a search for lower electronic states, magnetic ones included. The values in optB88-vdW and rev-vdW-DF2 are such single points on r²SCAN+rVV10's structures, and not those methods' own minima or saddles.", "search": "The structures were proposed by the potential PET-MAD (PET-MAD-S 1.6, learned from r²SCAN without spin), with D3(BJ) added. For binding, the whole precursor was dropped on the layer from up to 32 starts, and the lowest were briefly annealed with the layer. A reaction's own start counts as bound too, unless the potential's way in to it has a hump that would hinder it. A lower start behind such a hump is noted, or listed as a reaction if it binds by over 1.8 eV. Each search's energies count from the lowest, in DFT, of a few forms of the layer alone, among them any lower one that it had itself made. These reactions were searched, unless a note says otherwise: the sort that is fastest on the clean face and up to two others, at the roomiest places that the layer leaves, and the likeliest of a few sorts of attack on the inhibitor. For each, the precursor was lowered into the layer from up to 32 starts, held with its bonds half made, and annealed. The lowest structures were climbed to saddles, or scanned along those bonds. Where the top was low, the precursor was also drawn back out by stages, to look for a higher point on its way in. DFT then converged the best path's top and its products, but didn't follow the path between them. A saddle has a negative curvature in DFT along the reacting bonds, and may have soft unstable motions besides. Where none was reached, the top is a structure that springs held, without the springs' energy, which can lie above or below the true saddle. Where the way in has a top too, the values are for the one whose free energy at 500 K is estimated to be higher, and each rate takes whichever is higher by its own method and temperature. A second learned potential also annealed some of the best structures, and its structure is used where DFT found that clearly lower. A lower pose or path, or another reaction altogether, may exist.", "warnings": "The optimiser's points go through the program's interface for dynamics, which can warn of a trajectory's energy whenever the search jumps to an unrelated structure. A real change of electronic state at a given structure shows against its single point, and is then listed as a doubt.", "states": "All of these are r²SCAN+rVV10's, unless a key names another method. An atom's number is its place in the cell, and a bonded neighbour is any atom within about 1.3 times the sum of the covalent radii, which at a saddle can be a mere contact. Energies count from the surface before the step, with any arriving gas far away. Atoms' moments are Hirshfeld's. The dipole is the whole cell's, and is positive where its positive end is on top. The room above a site is the mean distance to the inhibitors' nearest heavy atom from points 1.5, 3 and 4.5 Å above it, each counted up to 6 Å. Positions are those of the precursor and the atoms that hold it, with the vacuum along +z.", "rates": "Rates are by transition-state theory, from each named method's energies on r²SCAN+rVV10's structures, with a value for each temperature. The spread is the range of the methods' logarithms. rev-vdW-DF2 and optB88-vdW are close kin, so their agreement shows little. Gases are ideal, with their translation, rigid rotation, symmetry number and spin. Vibrations from the clean face are r²SCAN+rVV10's harmonic ones for the same sort of state without the inhibitor, so they leave out any entropy that crowding takes. Estimated vibrations come from a rule of ours, which turns a gas's rigid motions into soft vibrations and is fitted to calculated ones, so their prefactors are only typical ones. On 919 calculated states, most of them outside that fit, it misses the free energy's thermal part by 12% on average (about 13-fold in a rate at 280 °C), and by far more with bulky ligands, so it's shifted to match a like calculated state where there is one. Every site is taken to cover 0.2 nm², to match the calculated one, to ignore its neighbours and to trap each molecule that strikes it while it's empty. Desorption follows from that by detailed balance. “At once” marks a constant over kT/h, about 10¹³ s⁻¹, where this theory fails and no spread is given. A reaction's rate is how fast an unreacted site is converted for good, if that were its only reaction. A product can fall back until its by-product leaves, or until a further step uses it up, which is assumed to take a second. Only the time that a site spends unreacted is counted, so a rate can exceed that step's. A reaction with no barrier, whose product lies below the bound molecule, is taken straight from the gas, with no wait as that molecule, so its rate is an upper limit. The rate includes the wait for a molecule, so it can't exceed the collisions, and methods that all reach that limit may still differ on the barrier. Tunnelling, other conformers and a weakly bound molecule's free gliding are left out, so the spread isn't the whole error. These are single steps on an ideal face, and not rates of growth."}, "known_errors": ["A second check judged r²SCAN+rVV10's mean errors by pass marks that we fixed beforehand. Its measurements are mostly of small molecules, and its desorptions mostly of weakly bound ones, near 200 K. The 55 free-energy barriers to desorption from metals were 22% off, mostly too high, which passes, but is no better than guessing one value for all (rev-vdW-DF2 was 30% off, mostly too low, and misses). Without Au and Ag r²SCAN+rVV10's error is 32%, which would miss. The 31 on bare oxides and graphite were 18% off, which passes (rev-vdW-DF2 was 29% off, and misses). The 20 prefactors of desorption were 1.5 decades off, mostly too high, which only just passes, but is no better than guessing one value for all. The 16 free-energy barriers to a first reaction on metals were 26% off, mostly too low, which misses (rev-vdW-DF2 was 26% off, mostly too low, and misses). The 14 free-energy barriers to a layer's decomposition on metals were 51% off, mostly too high, which misses, and is no better than guessing one value for all (rev-vdW-DF2 was 50% off, and misses). The worst was four times too high, in a perfect layer that left its fragments no free site, and 3 more layers gave no value. The 10 chances that a precursor reacts at a collision were 4.2 decades off, too high in 8, which misses, and is no better than guessing one value for all (rev-vdW-DF2 was 4.0 decades off, too high in 8, and misses). About half of those references are our estimates from the dose that saturates a face, whereas the calculation is for its best site. The 12 chances that H₂ or CH₄ reacts at a collision with a metal were 1.6 decades off, too high in 12, which passes (rev-vdW-DF2 was 1.0 decades off, too high in 10, and passes). The 43 full layers' densities were 27% off, which misses. On metals the outcome was right for 42 of 43 molecules that react on heating, and 18 of 27 that leave whole, which misses. Another 5 of its slowest cases hadn't ended. No rate was checked for a precursor of Mo, Ru or Hf, on a native oxide, or for any precursor on a layer.", "The layer is one packing in a small periodic cell, on an ideal slab, and a missing molecule repeats in every cell. A real layer has a range of gaps, and boundaries and dirt, and can spread aside to make room. A co-reactant can also change it, as by hydrolysing a silane's remaining ligands. So these numbers don't say whether a real film grows. No barrier in a layer has been checked against a measurement.", "Forty cases on layers were searched again, from another seed and with twice the effort. In r²SCAN+rVV10, 76 bound states moved by 0.06 eV on average (5% of the binding), and three were lower by 0.2 to 0.9 eV. 126 reactions' tops moved by 0.15 eV (13% of their mean distance from the gas's level): 12 were lower by 0.2 to 1.3 eV, and 14 higher by 0.2 to 1.0. Both searches share their potentials and their rules for sites, and can miss the same path.", "Outside the rates, energies are electronic ones, extrapolated to no smearing, with no zero-point, thermal or entropy terms and no spin–orbit coupling. They hold for this slab and coverage, and the slab's size wasn't varied for this case.", "These are calculated steps on ideal slabs, and no forecast of whether or where a film grows, even where the methods agree. A rule that we built on such steps called 22 of 50 published cases of selective deposition rightly (44%), where always saying “no selectivity” gets 25."], "on_the_full_layer": {"the_layer_alone": {"room_above_the_roomiest_site_Å": 1.9, "work_function_eV": 3.24, "dipole_e_Å": 1.63}, "binding": {"doubts": ["Some of these results are doubtful; see the notes after them."], "value": {"quantity": "adsorption energy of the whole precursor, which is negative where it binds", "eV": {"r²SCAN+rVV10": -1.1, "optB88-vdW": -1.11, "rev-vdW-DF2": -0.93}, "agreement": "The slab's 3 methods with dispersion agree on the sign, and span 0.18 eV, or 16% of r²SCAN+rVV10's value."}, "held_by": "the charge that it has traded with the surface, with no bond or hydrogen bond, going by distances", "shortest_distances_Å": {"its O to an inhibitor's H": 2.16}, "height_of_its_Ru_above_the_undisturbed_layer's_highest_heavy_atom_Å": 1.3, "bader_charge_of_the_bound_molecule_e": -0.64, "notes_on_the_results": {"doubts": ["The bound precursor is partly or wholly an ion, with no bond to the face or the layer. Such ions repel, so this binding holds only for about one to a cell, and doesn't show that they would fill the sites. No hybrid checked that transfer of charge, which semilocal functionals tend to overstate."]}}, "not_searched": ["No further reaction was searched, since in the learned potential the precursor reacts freely with the face itself."]}, "run_times": ["annealing of the layer with the learned potential PET-MAD and D3(BJ), 2 runs (164 to 172 atoms): 664 to 1,249 s each on 16 vCPUs (AMD EPYC).", "search for the precursor's poses on the layer with the learned potential PET-MAD and D3(BJ), 2 runs (169 to 177 atoms): 690 to 764 s each on 16 vCPUs (AMD EPYC, Intel Xeon).", "search for the precursor's reaction in the layer with the learned potential PET-MAD and D3(BJ), 2 runs (169 to 177 atoms): 2,186 to 2,881 s each on 16 vCPUs (AMD EPYC).", "r²SCAN+rVV10 relaxation of a molecule in the DFT code, with the learned potential PET-MAD choosing the steps (5 atoms): 27 s on 8 vCPUs (AMD EPYC).", "r²SCAN+rVV10 single point of a molecule in the DFT code, with a search for lower electronic states (5 atoms): 35 s on 8 vCPUs (AMD EPYC).", "r²SCAN+rVV10 relaxation, with the learned potential PET-MAD choosing the steps, 16 runs (164 to 177 atoms): 230 to 1,835 s each on 16 vCPUs (AMD EPYC, Intel Xeon).", "anneals by molecular dynamics, and relaxations with a learned potential, and not DFT, 4 runs (169 to 177 atoms): 129 to 185 s each on one shared H100.", "r²SCAN+rVV10 single point, with a search for lower electronic states, 11 runs (164 to 177 atoms): 1,445 to 4,004 s each on 16 vCPUs (AMD EPYC, Intel Xeon).", "r²SCAN+rVV10 relaxation, with the learned potential PET-MAD choosing the steps, 2 runs (169 to 177 atoms): 522 to 1,188 s each on 32 vCPUs (AMD EPYC, Intel Xeon).", "r²SCAN+rVV10 single point, with a search for lower electronic states, 3 runs (169 to 177 atoms): 1,585 to 1,799 s each on 32 vCPUs (Intel Xeon).", "r²SCAN+rVV10 search for a saddle in the DFT code, with the learned potential PET-MAD choosing the steps, 3 runs (169 to 177 atoms): 1,889 to 5,733 s each on 16 vCPUs (AMD EPYC, Intel Xeon).", "r²SCAN+rVV10 search for a saddle in the DFT code, with the learned potential PET-MAD choosing the steps (177 atoms): 5,291 s on 32 vCPUs (AMD EPYC).", "rev-vdW-DF2 single point, with a search for lower electronic states, 7 runs (164 to 172 atoms): 623 to 3,033 s each on 16 vCPUs (AMD EPYC, Intel Xeon).", "optB88-vdW single point, with a search for lower electronic states, 7 runs (164 to 172 atoms): 652 to 2,533 s each on 16 vCPUs (AMD EPYC, Intel Xeon).", "rev-vdW-DF2 single point of a molecule in the DFT code, with a search for lower electronic states (5 atoms): 14 s on 8 vCPUs (AMD EPYC).", "optB88-vdW single point of a molecule in the DFT code, with a search for lower electronic states (5 atoms): 13 s on 8 vCPUs (AMD EPYC).", "rev-vdW-DF2 single point, with a search for lower electronic states, 4 runs (169 to 177 atoms): 518 to 1,532 s each on 32 vCPUs (AMD EPYC, Intel Xeon).", "optB88-vdW single point, with a search for lower electronic states, 4 runs (169 to 177 atoms): 331 to 1,767 s each on 32 vCPUs (AMD EPYC, Intel Xeon)."]}